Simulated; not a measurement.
{"formula": "Ba3PaO6", "space_group": "R-3", "property": "plasma frequency and Fermi velocity", "method": {"name": "r²SCAN", "program": "The DFT code and BoltzTraP2 26.3.1", "known_error": "In our tests on 28 metals, its plasma frequencies missed the measured ones by 13% in the median and were mostly too high, most of all in the magnets Fe and FeSn, at 1.7 and 2.6 times the measured."}, "notes": ["BoltzTraP2 interpolated the bands from 742 irreducible k-points. The sums over the Fermi surface are at 300 K, without spin–orbit coupling. The plasma frequency is Drude's, unscreened. All electrons are taken to have one mean free path λ, which isn't calculated. Correlations that make electrons heavier are left out.", "In reality an actinide's 5f bands are much changed by spin–orbit coupling and by correlation, which are left out, so these figures are only a rough guide wherever those bands reach the Fermi level.", "These are the figures of the magnetic order that is given, and can change much with that order.", "The remaining notes are on the crystal's structure and ground state.", "Few compounds of Pa have been made, so a missing competing phase is likelier than usual.", "The ground state's two gaps alone don't show whether spin–orbit coupling has inverted the bands.", "Without a U, r²SCAN can turn an insulating oxide or halide with moments into a metal.", "r²SCAN can give a metal moments that are too large, or that the real one lacks, and can choose the wrong order."], "caution": "The crystal's structure or ground state is in some doubt; see the notes after the results.", "structure": {"cell": {"a": 10.623, "c": 12.664}, "sites": [["Ba", "18f", 0.034, 0.2667, 0.215], ["Pa", "3a", 0, 0, 0], ["Pa", "3b", 0, 0, 0.5], ["O", "18f", 0.0237, 0.1678, 0.8927], ["O", "18f", 0.0269, 0.1868, 0.4123]], "relaxed_in": "r²SCAN", "starting_structure": "a calculated one from the Alexandria database"}, "values": {"plasma_frequency_eV": 0.4, "rms_fermi_velocity_1e5_m_per_s": 0.51, "resistivity_times_mean_free_path_1e-16_ohm_m2": 166, "lowest_plasma_frequency_eV": 0.39, "highest_plasma_frequency_eV": 0.4, "resistivity_times_mean_free_path_along_best_axis_1e-16_ohm_m2": 160, "resistivity_times_mean_free_path_along_worst_axis_1e-16_ohm_m2": 177, "spin_polarisation_of_current_percent": -100}, "ground_state": {"method": "r²SCAN", "program": "dft", "energy_above_hull_meV_per_atom": 74, "magnetic_order": "ferromagnetic", "kind_of_order_is_decided_in_this_method": false}, "notes_on_the_results": {"notes": ["The plasma frequency is 0.40 eV in the ab plane and 0.39 along c, with a root mean square of 0.40.", "The resistivity times λ is 160 × 10⁻¹⁶ Ω m² in the ab plane and 177 along c, with a harmonic mean of 166.", "The mean plasma frequency is 0.00 eV for the majority spin and 0.40 eV for the minority spin, which add in squares. In these sums the two spins have 0.00 and 0.48 states per eV and atom. With one relaxation time, the current's spin polarisation is 100%, in favour of the minority spin.", "The remaining notes are on the crystal's structure and ground state.", "The magnetic order is undecided, since a rougher run with opposed spins, which are slight within the atomic spheres, ended near or below parallel spins and wasn't followed up."]}, "run_times": {"this_property": ["r²SCAN single point with band energies, 8 runs (20 atoms, 250 k-points, spin-polarised): from 61 s (bands at 112 k-points) to 2.2 min (bands at 320 k-points) on 16 vCPUs (Intel Xeon), summing to 13 min.", "BoltzTraP2, band interpolation and Boltzmann transport, 4 runs (20 atoms, 16 bands): from 4 s (35 irreducible k-points) to 7 s (742 irreducible k-points) on 4 vCPUs (AMD EPYC), summing to 19 s.", "Together these used 3.6 vCPU-hours."]}}